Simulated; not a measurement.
{"fragment": "AlH3(N(CH3)3)", "formula": "AlC3H12N", "covered_by": "PF3*, 3 in the cell, or 2.9 a nm²", "face": "IrAl(110)", "about": "Part of a network of reactions for the thermal atomic layer deposition of IrAl on itself. The slab was cut from the crystal at rev-vdW-DF2's lattice (a = 3.006 Å), and is 6.5 Å thick, with its lowest 50% of atoms held and Al and Ir outermost. In rev-vdW-DF2 it had the lowest surface energy, by only 1 to 3%, of 8 endings of 5 low-index faces that aren't polar, each in its smallest cell, at chemical potentials midway between those of the film's equilibria with its two neighbouring solids. In rev-vdW-DF2's tests of this slab with Cl, CO and an adatom, a finer k-mesh than the energies' moved an energy of adsorption by up to 0.04 eV (2.2%), a wider cell (where the site was the same) by 0.02 eV (1.0%), and more held layers by 0.08 eV (4.1%), where the percentages are of those energies' mean size.", "method": "Plane-wave PAW DFT in our DFT code. rev-vdW-DF2 made the structures and vibrations, from starts that learned potentials proposed, and r²SCAN+rVV10, optB88-vdW and RPBE are single points on those structures. optB88-vdW is close kin to rev-vdW-DF2, so their agreement shows little. RPBE has no dispersion, so it binds large fragments too weakly, to the slab and to each other. A star marks what is adsorbed. Energies are electronic, with no zero-point energy unless they say so. PET-MAD ran with D3 dispersion. The slab is Al32Ir32, with its lowest 32 atoms held, in a cell of 1.02 nm² by 25 Å, with a dipole correction. Its k-mesh is 2×2 shifted for structures and 3×3 for energies, which are extrapolated from a Gaussian smearing of 0.2 eV. Each energy had a search for lower electronic states. rev-vdW-DF2's also tested for a magnet, and the other methods have spin only where it found one. In a bond or a structure the slab's atoms are marked (s) and the layer's (l), and z is from the slab's highest atom under the layer alone. Atoms count as bonded within 1.22 times the sum of their covalent radii plus 0.1 Å, and hollows of different stacking aren't told apart. Wavenumbers are with the slab held still, so by the reduced mass the stretch of a bond to one of its atoms is too low, by up to about half where that atom is much the lighter. The layer is held still too, so the stretch of a heavy atom's bond to one of its light atoms can be several times too low. The layer's copies are spectators, and whatever the equation names is added to them. Every structure has that same count, which stay whole on the slab but are arranged anew, and its energy is taken against the layer alone, as its own search arranged it, which needn't be the lowest way. What is added can squeeze the spectators into the rest of a small cell, which can cost more than on a wide face at this coverage. Only a metal atom that is added, bare or in a complex, may bond to spectators, and not if one of its ligands is their like. Any other bond to one counts as another species, and so as another step. Whether such a layer would form, or last at a process's temperature, isn't tested here.", "the_layer_alone_in_rev-vdW-DF2": {"copies_by_their_bonds": {"P to 1 Ir": 3}}, "known_errors": ["Against 9 binding energies of H, O and small molecules on Ru, Rh and Ir, derived from measurements, the mean absolute error was 0.33 eV (29% of the mean size) in rev-vdW-DF2, 0.49 (43%) in r²SCAN+rVV10, 0.33 (29%) in optB88-vdW and 0.29 (25%) in RPBE. In rev-vdW-DF2, all of them were too strong. RPBE's error is mostly that of NH₃ and two alkanes, which it binds too weakly or not at all. In rev-vdW-DF2, 7 differences between them of over 0.2 eV (0.61 on average) were 25% off, and 100% had the right sign. So rev-vdW-DF2 missed our pass mark (0.2 eV and 25%, with differences under 50% off and 85% right in sign). Trends between faces are barely tested. No measured case had a halogen, a precursor or a large ligand, or was on Mo or a compound.", "In all 26 whole reactions that were checked against tabulated enthalpies (of metal halides, carbonyls and RuO₄), all four methods put the way from the gaseous precursor to the film too far uphill, by a mean 1.6 to 1.9 eV a molecule (47% to 57% of the mean size). Their spread doesn't show this error, and how it's shared among the steps is unknown.", "That check is of clean faces. Among spectators only two values were checked, water's binding among O on Ru and CO's barrier to burning among O on Rh (with 0.44 of a layer, against the measured 0.5), and the mean absolute error was 0.18 eV (20% of the mean size) in rev-vdW-DF2, 0.33 (37%) in r²SCAN+rVV10, 0.18 (21%) in optB88-vdW and 0.27 (30%) in RPBE. These are too few for a pass.", "A lower arrangement may exist. A fragment that is no step's reactant has seldom had such a start.", "Of 161 random states and tops on covered faces, a search twice as long from another seed found one lower by over 0.1 eV for 29 (18%), by 1.12 eV at most, and only a higher one for 25. It found one for 1 of the 2 that had none.", "In 14 random cases with no spin in the narrower cells, VASP's r²SCAN+rVV10 gave the saddles' heights over their two ends within 0.008 eV of this program's on average (1.0% of their mean size), and 0.04 eV at worst."], "search": "The learned potential PET-MAD relaxed 56 starts, and then 32 changes to the lowest. The starts brought the free molecule down onto the layer or into a hole in it, or took its poses from the clean face, so a lower form may lie behind a barrier. Some were set aside, as it broke up (9 starts). Another learned potential relaxed the lowest again. DFT relaxed 5 of the proposed structures.", "reaction": "AlH3(N(CH3)3)(g) → AlH3(N(CH3)3)*", "its_energy_eV": {"covered": {"rev-vdW-DF2": -3.29, "r²SCAN+rVV10": -3.85, "optB88-vdW": -3.2, "RPBE": -2.0, "range": "1.85 eV, 60% of their mean size (0.65 eV without RPBE)", "signs": "agree"}, "clean": {"rev-vdW-DF2": -3.66, "r²SCAN+rVV10": -4.23, "optB88-vdW": -3.49, "RPBE": -2.75}}, "rise_from_the_clean_face_eV": {"rev-vdW-DF2": 0.37, "r²SCAN+rVV10": 0.38, "optB88-vdW": 0.29, "RPBE": 0.76, "range": "0.47 eV, 104% of their mean size (0.09 eV without RPBE)", "signs": "agree"}, "entrance": "PET-MAD pressed the molecule through the layer onto the slab and lifted it off in several ways, and DFT relaxed only the highest point of the lowest one or two, with the height of its centre held and springs that keep its bonds from stretching far, which can raise it. A point whose layer then moved by over 0.8 Å is passed over, so the easiest way in may be lower. It lay 3.3 Å from the slab, and at -0.47 eV against the free molecule in rev-vdW-DF2. So no clear barrier over the gas was seen, but the potential may hide one further in. The layer moved by up to 0.6 Å in that relaxation, so a point further in may lie higher.", "in_rev-vdW-DF2": {"bonded": "Al to 1 Al and 2 Ir; H to 1 Ir (×2)", "bonded_on_the_clean_face": "Al to 2 Al and 2 Ir; H to 1 Ir (×2)", "bonds_to_the_slab_Å": {"Al1–Ir(s)": [2.48, 2.55], "Al1–Al(s)": [2.67], "H16–Ir(s)": [1.67], "H17–Ir(s)": [1.64]}, "own_bonds_Å": {"Al1–N6": 2.02, "C2–N6": 1.49, "N6–C7": 1.48, "N6–C11": 1.49, "Al1–H15": 1.6, "Al1–H16": 1.96}, "bader_charge_e": 0.94, "bader_charges_e": {"Al1": 2.19, "C2": 0.27, "N6": -1.15, "C7": 0.28, "C11": 0.27}, "work_function_eV": {"the_layer_alone": 5.23, "with_it": 3.59}, "wavenumbers_cm-1": "62 74 90 130 153 182 231 246 276 280 288 340 355 379 413 425 529 547 588 655 780 810 972 983 1041 1083 1087 1220 1226 1229 1392 1397 1428 1433 1436 1437 1455 1459 1466 1809 1837 2000 2937 2939 2945 3020 3021 3028 3051 3062 3094", "to_the_nearest_spectators_Å": ["H9–F(l) 2.29", "H14–F(l) 2.37", "H15–P(l) 2.94"], "structure_Å": "Al1 0.00 0.00 1.90; C2 1.34 1.17 4.12; H3 0.48 1.85 4.08; H4 1.72 1.13 5.16; H5 2.13 1.54 3.46; N6 0.91 -0.19 3.70; C7 2.08 -1.11 3.69; H8 2.80 -0.79 2.93; H9 1.72 -2.12 3.47; H10 2.57 -1.11 4.67; C11 -0.10 -0.71 4.67; H12 -0.97 -0.03 4.68; H13 0.34 -0.75 5.68; H14 -0.43 -1.71 4.37; H15 -1.23 0.86 2.47; H16 -0.17 -1.93 1.56; H17 1.87 0.82 1.42; Al(s) -1.46 0.95 -0.12; Ir(s) -0.52 -1.57 -0.04; Ir(s) 1.21 0.87 -0.08; F(l) 1.57 -4.35 2.98; F(l) -1.71 -3.29 3.14; P(l) -4.15 0.77 2.16"}, "doubts": ["Some of these results are doubtful; see the notes after them."], "notes_on_the_results": {"doubts": ["On PET-MAD 9 of 56 starts of AlH3(N(CH3)3)* broke up, so it may split where it reaches the slab, as most of those starts put it in a ready hole in the layer. Its state is only the lowest that stayed whole.", "On PET-MAD 23 of 112 starts of AlH3(N(CH3)3)* on the clean face broke up, so it may split as it lands. Its state is only the lowest that stayed whole."]}, "run_times": ["a search for a fragment's layers with the learned potential PET-MAD (96 atoms): 1,671 s on 16 vCPUs (AMD EPYC).", "anneals by molecular dynamics, and relaxations with a learned potential, and not DFT (76 atoms): 103 s on one shared H100.", "relaxations with a learned potential, and not DFT, 2 runs (76 to 93 atoms): 1 to 2 s each on one shared H100.", "rev-vdW-DF2 relaxation of a slab in our DFT code, 10 runs (76 to 93 atoms): 43 to 395 s each on 16 vCPUs (AMD EPYC, Intel Xeon).", "rev-vdW-DF2 single point on a slab in our DFT code, with a search for lower electronic states, 7 runs (76 to 93 atoms): 18 to 708 s each on 16 vCPUs (AMD EPYC, Intel Xeon).", "a search for a fragment's poses with the learned potential PET-MAD (81 atoms): 1,036 s on 16 vCPUs (Intel Xeon).", "a search for a fragment's poses among spectators with the learned potential PET-MAD (93 atoms): 949 s on 16 vCPUs (AMD EPYC).", "r²SCAN+rVV10 single point on a slab in our DFT code, with a search for lower electronic states, 4 runs (76 to 93 atoms): 124 to 322 s each on 16 vCPUs (AMD EPYC, Intel Xeon).", "optB88-vdW single point on a slab in our DFT code, with a search for lower electronic states, 4 runs (76 to 93 atoms): 57 to 132 s each on 16 vCPUs (Intel Xeon).", "RPBE single point on a slab in our DFT code, with a search for lower electronic states, 4 runs (76 to 93 atoms): 43 to 53 s each on 16 vCPUs (Intel Xeon).", "rev-vdW-DF2 force constants of an adsorbate by finite differences in our DFT code, 3 runs (93 atoms): 367 to 1,361 s each on 16 vCPUs (AMD EPYC, Intel Xeon).", "rev-vdW-DF2 relaxation with a molecule's height held in our DFT code, with the learned potential PET-MAD choosing the steps, 2 runs (93 atoms): 84 to 194 s each on 16 vCPUs (AMD EPYC)."]}